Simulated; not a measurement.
{"formula": "CsEuS2", "space_group": "R-3m", "property": "magnetic moments under pressure", "method": {"name": "r²SCAN+rVV10, from cells of slightly less and more volume with the shape and atoms relaxed, at 0 K", "program": "dft", "known_error": "In our tests of r²SCAN on three strongly magnetic metals, the net moment's fall with pressure was within 12% of the measured one in two of them, but three times too small in YFe₂, and in 29 crystals whose d ln m/d ln V was 1 or more, another meta-GGA found no magnetic order in half, and typically differed by a factor of two in the rest."}, "notes": ["The remaining notes are on the crystal's structure and ground state.", "r²SCAN can make the volume of a compound of divalent Eu 5% too small. It also binds trivalent Eu too weakly, by about 0.6 eV for each Eu atom beyond its usual error, in our test against measurement."], "caution": "The crystal's structure or ground state is in some doubt; see the notes after the results.", "values": {"log_moment_slope_with_log_volume": 0.13, "hydrostatic_bulk_modulus_GPa": 39.6}, "structure": {"cell": {"a": 4.202, "c": 23.8}, "sites": [["Cs", "3a", 0, 0, 0], ["Eu", "3b", 0, 0, 0.5], ["S", "6c", 0, 0, 0.2277]], "relaxed_in": "r²SCAN+rVV10", "starting_structure": "a calculated one from the Materials Project"}, "ground_state": {"method": "r²SCAN+rVV10", "program": "dft", "energy_above_hull_meV_per_atom": 30, "magnetic_order": "ferromagnetic", "kind_of_order_is_decided_in_this_method": false}, "notes_on_the_results": {"notes": ["With 2% less and more volume (steps of 0.02 in ln V), and the shape and atoms relaxed, in the same magnetic order, the pressure changes by +0.83 and −0.76 GPa, which is a bulk modulus of 39.6 GPa. Each 1% of volume changes a by 0.36% and c by 0.28%.", "The integral of the spin density's size, which is 1.72 μB per atom, changes by −0.25% when squeezed and by +0.26% when stretched, so d ln m/d ln V is 0.13. The net moment doesn't change.", "The remaining notes are on the crystal's structure and ground state.", "Its Eu has a moment of about 6 μB, which marks it as trivalent, or nearly so. The real trivalent ion has no moment in its ground state, since its orbital moment, which is left out here, cancels its spin. r²SCAN+rVV10 also puts its one empty majority-spin 4f level at or just above the Fermi level, which closes any real gap or makes it far too narrow.", "The magnetic order is undecided, since the lowest states are too close to rank with confidence.", "r²SCAN puts europium's filled 4f states too high, which often closes a gap, and then makes its magnetic order unreliable. In that functional the crystal's electrons nearly fill whole bands, so the real one may well be a semiconductor.", "r²SCAN+rVV10 can choose the wrong magnetic order in a metal."]}, "run_times": {"this_property": ["r²SCAN+rVV10 relaxation in a fixed cell, 5 runs (4 atoms, 2,048 k-points, spin-polarised): from 15 s (1 step) to 23 s (3 steps) on 16 vCPUs (AMD EPYC), summing to 92 s."]}}